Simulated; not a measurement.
{"formula": "C11H21O2P", "space_group": "P-1", "property": "electric field gradients and quadrupole couplings", "method": {"name": "r²SCAN+rVV10", "program": "dft", "known_error": "In our tests on 74 crystals, 83 quadrupole couplings of various elements lay typically 10% from the measured ones, and within 25% four times in five, though small ones can be far off."}, "notes": ["The gradients are for atoms at rest. Vzz is the tensor's principal value of largest size. A coupling is the size of eQVzz/h, for the isotope's tabulated quadrupole moment Q (Stone, IAEA, INDC(NDS)-0833, 2021). A site's number counts its element's sites in the structure's order.", "Our tests had no ²H. Where water or a CH₃, NH₃ or NH₄ group turns, a measured coupling is an average, and can be far smaller.", "The remaining notes are on the crystal's structure and ground state.", "In a crystal of molecules, the gap in r²SCAN+rVV10 was typically 35 to 45% narrower than by G₀W₀ in our tests."], "caution": "Some of these results are doubtful; see the notes after them.", "structure": {"cell": {"a": 6.077, "b": 8.42, "c": 11.71, "alpha": 78.86, "beta": 86.05, "gamma": 80.18}, "sites": [["C", "2i", 0.0103, 0.0931, 0.1339], ["C", "2i", -0.0005, 0.7758, 0.3724], ["C", "2i", 0.0463, 0.8626, 0.6618], ["C", "2i", 0.1105, 0.0467, 0.255], ["C", "2i", 0.1387, 0.8632, 0.299], ["C", "2i", 0.2146, 0.6074, 0.135], ["C", "2i", 0.3382, 0.1035, 0.2503], ["C", "2i", 0.3511, 0.7376, 0.2906], ["C", "2i", 0.4036, 0.4904, 0.7838], ["C", "2i", 0.4157, 0.659, 0.1809], ["C", "2i", 0.4824, 0.2212, 0.915], ["H", "2i", 0.0132, 0.1022, 0.4267], ["H", "2i", 0.0089, 0.7739, 0.8948], ["H", "2i", 0.0482, 0.7309, 0.6889], ["H", "2i", 0.1155, 0.0362, 0.0689], ["H", "2i", 0.0849, 0.7129, 0.1087], ["H", "2i", 0.1548, 0.9429, 0.8634], ["H", "2i", 0.1409, 0.5188, 0.2007], ["H", "2i", 0.2164, 0.888, 0.661], ["H", "2i", 0.2335, 0.2756, 0.5206], ["H", "2i", 0.2661, 0.5503, 0.059], ["H", "2i", 0.2615, 0.4541, 0.7485], ["H", "2i", 0.3052, 0.6385, 0.5152], ["H", "2i", 0.3173, 0.2363, 0.2217], ["H", "2i", 0.3415, 0.546, 0.8593], ["H", "2i", 0.3374, 0.183, 0.8839], ["H", "2i", 0.4096, 0.0741, 0.3364], ["H", "2i", 0.3981, 0.8884, 0.0539], ["H", "2i", 0.4573, 0.0465, 0.1902], ["H", "2i", 0.4259, 0.2802, 0.9896], ["H", "2i", 0.4674, 0.5841, 0.7183], ["H", "2i", 0.4998, 0.7776, 0.316], ["P", "2i", 0.2201, 0.6099, 0.4128], ["O", "2i", 0.2077, 0.1841, 0.5865], ["O", "2i", 0.2117, 0.4308, 0.4206]], "relaxed_in": "r²SCAN+rVV10", "starting_structure": "a measured one from the Crystallography Open Database"}, "values": {"sites": {"C1": {"Vzz_1e21_V_per_m2": 0.57, "asymmetry": 0.13}, "C2": {"Vzz_1e21_V_per_m2": -2.53, "asymmetry": 0.17}, "C3": {"Vzz_1e21_V_per_m2": 0.81, "asymmetry": 0.13}, "C4": {"Vzz_1e21_V_per_m2": 0.59, "asymmetry": 0.76}, "C5": {"Vzz_1e21_V_per_m2": 1.81, "asymmetry": 0.74}, "C6": {"Vzz_1e21_V_per_m2": 0.45, "asymmetry": 0.33}, "C7": {"Vzz_1e21_V_per_m2": 0.65, "asymmetry": 0.18}, "C8": {"Vzz_1e21_V_per_m2": -1.12, "asymmetry": 0.67}, "C9": {"Vzz_1e21_V_per_m2": 0.55, "asymmetry": 0.86}, "C10": {"Vzz_1e21_V_per_m2": 0.59, "asymmetry": 0.13}, "C11": {"Vzz_1e21_V_per_m2": 0.4, "asymmetry": 0.32}, "H1": {"Vzz_1e21_V_per_m2": 2.8, "asymmetry": 0.03, "isotope": "2H", "quadrupole_coupling_size_MHz": 0.194, "highest_NQR_line_MHz": 0.147}, "H2": {"Vzz_1e21_V_per_m2": 2.78, "asymmetry": 0.03, "isotope": "2H", "quadrupole_coupling_size_MHz": 0.192, "highest_NQR_line_MHz": 0.145}, "H3": {"Vzz_1e21_V_per_m2": 2.8, "asymmetry": 0.05, "isotope": "2H", "quadrupole_coupling_size_MHz": 0.194, "highest_NQR_line_MHz": 0.147}, "H4": {"Vzz_1e21_V_per_m2": 2.86, "asymmetry": 0.03, "isotope": "2H", "quadrupole_coupling_size_MHz": 0.197, "highest_NQR_line_MHz": 0.15}, "H5": {"Vzz_1e21_V_per_m2": 2.8, "asymmetry": 0.03, "isotope": "2H", "quadrupole_coupling_size_MHz": 0.194, "highest_NQR_line_MHz": 0.146}, "H6": {"Vzz_1e21_V_per_m2": 2.8, "asymmetry": 0.03, "isotope": "2H", "quadrupole_coupling_size_MHz": 0.194, "highest_NQR_line_MHz": 0.147}, "H7": {"Vzz_1e21_V_per_m2": 2.76, "asymmetry": 0.02, "isotope": "2H", "quadrupole_coupling_size_MHz": 0.19, "highest_NQR_line_MHz": 0.144}, "H8": {"Vzz_1e21_V_per_m2": 2.82, "asymmetry": 0.04, "isotope": "2H", "quadrupole_coupling_size_MHz": 0.195, "highest_NQR_line_MHz": 0.148}, "H9": {"Vzz_1e21_V_per_m2": 2.54, "asymmetry": 0.17, "isotope": "2H", "quadrupole_coupling_size_MHz": 0.176, "highest_NQR_line_MHz": 0.139}, "H10": {"Vzz_1e21_V_per_m2": 2.81, "asymmetry": 0.02, "isotope": "2H", "quadrupole_coupling_size_MHz": 0.194, "highest_NQR_line_MHz": 0.147}, "H11": {"Vzz_1e21_V_per_m2": 2.76, "asymmetry": 0.03, "isotope": "2H", "quadrupole_coupling_size_MHz": 0.191, "highest_NQR_line_MHz": 0.145}, "H12": {"Vzz_1e21_V_per_m2": 1.62, "asymmetry": 0.05, "isotope": "2H", "quadrupole_coupling_size_MHz": 0.112, "highest_NQR_line_MHz": 0.085}, "H13": {"Vzz_1e21_V_per_m2": 2.81, "asymmetry": 0.03, "isotope": "2H", "quadrupole_coupling_size_MHz": 0.194, "highest_NQR_line_MHz": 0.147}, "H14": {"Vzz_1e21_V_per_m2": 2.81, "asymmetry": 0.03, "isotope": "2H", "quadrupole_coupling_size_MHz": 0.194, "highest_NQR_line_MHz": 0.147}, "H15": {"Vzz_1e21_V_per_m2": 2.77, "asymmetry": 0.02, "isotope": "2H", "quadrupole_coupling_size_MHz": 0.192, "highest_NQR_line_MHz": 0.145}, "H16": {"Vzz_1e21_V_per_m2": 2.77, "asymmetry": 0.04, "isotope": "2H", "quadrupole_coupling_size_MHz": 0.192, "highest_NQR_line_MHz": 0.145}, "H17": {"Vzz_1e21_V_per_m2": 2.85, "asymmetry": 0.02, "isotope": "2H", "quadrupole_coupling_size_MHz": 0.197, "highest_NQR_line_MHz": 0.149}, "H18": {"Vzz_1e21_V_per_m2": 2.83, "asymmetry": 0.03, "isotope": "2H", "quadrupole_coupling_size_MHz": 0.196, "highest_NQR_line_MHz": 0.148}, "H19": {"Vzz_1e21_V_per_m2": 2.78, "asymmetry": 0.03, "isotope": "2H", "quadrupole_coupling_size_MHz": 0.192, "highest_NQR_line_MHz": 0.146}, "H20": {"Vzz_1e21_V_per_m2": 2.75, "asymmetry": 0.02, "isotope": "2H", "quadrupole_coupling_size_MHz": 0.19, "highest_NQR_line_MHz": 0.143}, "H21": {"Vzz_1e21_V_per_m2": 2.59, "asymmetry": 0.04, "isotope": "2H", "quadrupole_coupling_size_MHz": 0.179, "highest_NQR_line_MHz": 0.136}, "P": {"Vzz_1e21_V_per_m2": -1.33, "asymmetry": 0.18}, "O1": {"Vzz_1e21_V_per_m2": 14.1, "asymmetry": 0.6, "Vzz_axis": "at 52° to the line to its nearest atom, an H", "isotope": "17O", "quadrupole_coupling_size_MHz": 8.74, "highest_NQR_line_MHz": 2.47}, "O2": {"Vzz_1e21_V_per_m2": 8.32, "asymmetry": 0.18, "Vzz_axis": "towards a neighbouring P", "isotope": "17O", "quadrupole_coupling_size_MHz": 5.15, "highest_NQR_line_MHz": 1.53}}}, "ground_state": {"method": "r²SCAN+rVV10", "program": "dft", "energy_above_hull_meV_per_atom": 126, "magnetic_order": "none"}, "notes_on_the_results": {"notes": ["By Löwdin's projections, O1's p orbital along the axis of Vzz holds 1.35 electrons, and the two across it 1.75 each on average; O2's p orbital along the axis of Vzz holds 1.53 electrons, and the two across it 1.77 each on average. These counts move charge from anions to cations, so they compare only between sites with like neighbours, and to about 0.03 electron. In our tests such counts followed large changes of a gradient, but not always those of about 10%.", "Where the asymmetry is near 1, Vzz's sign and axis say little.", "The remaining notes are on the crystal's structure and ground state.", "Its volume ends 6% smaller than in the measured structure from which it began. The calculation leaves out thermal and zero-point expansion."]}, "run_times": {"this_property": ["r²SCAN+rVV10 single point with electric field gradients (70 atoms, 72 k-points): 26 s on 16 vCPUs (AMD EPYC).", "r²SCAN+rVV10 single point (70 atoms, 72 k-points): 33 s on 16 vCPUs (AMD EPYC).", "Together these used 16 vCPU-minutes."]}}